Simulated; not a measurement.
{"formula": "YSc2Zn3", "space_group": "P4/mmm", "property": "Bader charges", "method": {"name": "r²SCAN, with Bader's analysis of the density", "program": "our DFT code", "known_error": "In our tests on over 100 crystals, our DFT code's and VASP's mean charges of an element differed by 0.01 e in the median, and by about 0.3 e at most, in perchlorates, where our DFT code's match a calculation with all the electrons."}, "notes": ["Sites are numbered by element in the order of the structure's list, and are given only where an element's atoms differ by 0.05 e or more.", "A Bader charge is not an oxidation state: in a salt it's usually smaller, and in an alloy it also counts how the atoms share the space.", "Our own script averages the atoms' charges, and gives any maximum of the density on a bond between two like atoms of a non-metal or metalloid to those atoms.", "Electrons between the atoms, as in an electride, count as an atom's unless the density has a maximum there."], "values": {"mean_charges_e": {"Y": 1.46, "Sc": 1.45, "Zn": -1.45}, "charges_of_unlike_sites_e": {"Zn1": -1.41, "Zn2": -1.47}, "mean_basin_volumes_Å3": {"Y": 17.2, "Sc": 12.5, "Zn": 25.5}}, "structure": {"cell": {"a": 3.408, "c": 10.23}, "sites": [["Y", "1a", 0, 0, 0], ["Sc", "2g", 0, 0, 0.341], ["Zn", "1d", 0.5, 0.5, 0.5], ["Zn", "2h", 0.5, 0.5, 0.1876]], "relaxed_in": "r²SCAN", "starting_structure": "a calculated one from the Alexandria database"}, "ground_state": {"method": "r²SCAN", "program": "our DFT code", "energy_above_hull_meV_per_atom": 10, "magnetic_order": "none"}, "run_times": {"this_property": ["Our DFT code, r²SCAN single point with Bader charges (6 atoms, 726 k-points): 18 s on 4 vCPUs (AMD EPYC)."]}}